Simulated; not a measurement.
{"layers_of": "dmbd", "formula": "C6H10", "series": "Only the coverage changes.", "abbreviations": {"dmbd": "2,3-dimethylbutadiene, C6H10"}, "face": "RuAl(100)", "about": "Part of a network of reactions for the thermal atomic layer deposition of RuAl on itself. The slab was cut from the crystal at rev-vdW-DF2's lattice (a = 2.993 Å), and is 8.8 Å thick, with its lowest 57% of atoms held and Al outermost. In rev-vdW-DF2 it had the lowest surface energy of 8 endings of 5 low-index faces that aren't polar, each in its smallest cell, at chemical potentials midway between those of the film's equilibria with its two neighbouring solids. In rev-vdW-DF2's tests of this slab with Cl, CO and an adatom, a finer k-mesh than the energies' moved an energy of adsorption by up to 0.02 eV (0.9%), a wider cell (where the site was the same) by 0.02 eV (0.9%), and more held layers by 0.02 eV (1.2%), where the percentages are of those energies' mean size.", "method": "Plane-wave PAW DFT in our DFT code. rev-vdW-DF2 made the structures and vibrations, from starts that learned potentials proposed, and r²SCAN+rVV10, optB88-vdW and RPBE are single points on those structures. optB88-vdW is close kin to rev-vdW-DF2, so their agreement shows little. RPBE has no dispersion, so it binds large fragments too weakly, to the slab and to each other. A star marks what is adsorbed. Energies are electronic, with no zero-point energy unless they say so. PET-MAD ran with D3 dispersion. The slab is Al48Ru36, with its lowest 48 atoms held, in a cell of 1.07 nm² by 30 Å, with a dipole correction. Its k-mesh is 2×2 shifted for structures and 3×3 for energies, which are extrapolated from a Gaussian smearing of 0.2 eV. Each energy had a search for lower electronic states. rev-vdW-DF2's also tested for a magnet, and the other methods have spin only where it found one. Each layer is the lowest that was found with every copy whole and touching the slab, and with no atom of the slab over about 1.8 Å from its site. It has to repeat with the cell, so an order that doesn't fit is missed. Copies may not come within bonding distance, of about 1.25 single bonds, except by metal, Si or B atoms, or as bare P. Nothing here tests a layer against breaking up, or against a compound of the film. The cell holds only a few copies, and some counts can't pack evenly in it. So where the binding jumps, and by how much, depends on the cell as well as on the ligand. ", "known_errors": ["Against 9 binding energies of H, O and small molecules on Ru, Rh and Ir, derived from measurements, the mean absolute error was 0.33 eV (29% of the mean size) in rev-vdW-DF2, 0.49 (43%) in r²SCAN+rVV10, 0.33 (29%) in optB88-vdW and 0.29 (25%) in RPBE. In rev-vdW-DF2, all of them were too strong. RPBE's error is mostly that of NH₃ and two alkanes, which it binds too weakly or not at all. In rev-vdW-DF2, 7 differences between them of over 0.2 eV (0.61 on average) were 25% off, and 100% had the right sign. So rev-vdW-DF2 missed our pass mark (0.2 eV and 25%, with differences under 50% off and 85% right in sign). Trends between faces are barely tested. No measured case had a halogen, a precursor or a large ligand, or was on Mo or a compound.", "Against the 7 densest layers seen in vacuum on Ru and Rh, the mean absolute error was 0.10 of a layer (17% of the mean size) in rev-vdW-DF2, 0.14 (23%) in r²SCAN+rVV10, 0.10 (17%) in optB88-vdW and 0.08 (14%) in RPBE. Ours end where one more molecule binds by under 30 kT, partly at assumed temperatures, and Cl's and Br's were 56% and 31% too dense in rev-vdW-DF2, though slow sticking may limit the measured ones. Against 2 measured falls of binding with coverage on Ru, the mean absolute error was 0.18 eV (41% of the mean size) in rev-vdW-DF2, 0.15 (34%) in r²SCAN+rVV10, 0.18 (40%) in optB88-vdW and 0.07 (16%) in RPBE. So rev-vdW-DF2 met our pass mark (20% in the layers, and 0.2 eV and 50% in the falls). No measured case was of a large ligand, or on Mo or a compound.", "For 42 random fragments and faces, a search twice as long from another seed differed by 0.010 eV a copy on average over 216 counts (4% of their mean change with coverage), and 0.24 at worst, where no atom of the slab had moved by over 0.8 Å. Where one had, it was 0.037 eV a copy on average over 69 counts (11% of their mean change with coverage), and 0.23 at worst.", "In 54 random cases with no spin in the narrower cells, VASP's r²SCAN+rVV10 gave the changes in a copy's mean energy with coverage within 0.011 eV of this program's on average (2.4% of their mean size), and 0.05 eV at worst."], "search": "At each count the learned potential PET-MAD began 80 to 160 relaxations, of ordered and random arrangements and of changes to the lowest. Another learned potential also ranked the lowest, with short anneals. DFT relaxed up to 4 of each count, and a lower one may exist.", "reaction": "dmbd(g) → dmbd*", "how_to_read": "A further copy's energy is the mean for those added since the row before. Structures have z from the clean slab's highest atom, and leave out H. Distances between copies leave out H.", "clean_face_in_rev-vdW-DF2": {"sides_Å": [[10.79, 0.0], [-4.15, 9.96]], "repeats_of_its_smallest_cell": 12, "work_function_eV": 3.36, "highest_atoms_Å": "Ru 2.91 7.06 -1.26; Ru 5.40 5.40 -1.26; Ru 7.89 3.74 -1.26; Ru -1.25 6.23 -1.26; Ru 1.25 4.57 -1.26; Ru 3.74 2.91 -1.26; Ru 6.23 1.25 -1.26; Ru 4.57 9.55 -1.26; Ru -0.42 2.08 -1.26; Ru 2.08 0.42 -1.26; Ru 0.42 8.72 -1.26; Ru 7.06 7.89 -1.26; Al 2.49 9.13 0.00; Al 4.98 7.47 0.00; Al 7.47 5.81 0.00; Al -1.66 8.30 0.00; Al 0.83 6.64 0.00; Al 3.32 4.98 0.00; Al 5.81 3.32 0.00; Al 8.30 1.66 0.00; Al -0.83 4.15 0.00; Al 1.66 2.49 0.00; Al 4.15 0.83 0.00; Al 0.00 0.00 0.00"}, "layers": [{"copies": 1, "per_nm²": 0.9, "each_further_copy_eV": {"rev-vdW-DF2": -2.01, "r²SCAN+rVV10": -1.93, "optB88-vdW": -2.09, "RPBE": -0.9, "range": "1.19 eV, 69% of their mean size (0.16 eV without RPBE)", "signs": "agree"}, "in_rev-vdW-DF2": {"copies_by_their_bonds": {"C to 1 Al (×2)": 1}, "bonds_to_the_slab_Å": {"C–Al": "2.07"}, "mean_bader_charge_e": -1.54, "work_function_eV": 3.46, "largest_move_of_a_slab_atom_Å": 0.27, "structure_Å": "C 0.76 6.04 2.26; C -0.25 4.98 2.51; C -1.58 5.50 3.02; C 0.02 3.61 2.51; C 1.36 3.02 2.26; C -1.01 2.63 3.02"}}, {"copies": 2, "per_nm²": 1.9, "each_further_copy_eV": {"rev-vdW-DF2": -1.59, "r²SCAN+rVV10": -1.55, "optB88-vdW": -1.72, "RPBE": -0.17, "range": "1.55 eV, 123% of their mean size (0.17 eV without RPBE)", "signs": "agree"}, "mean_of_all_copies_eV": {"rev-vdW-DF2": -1.8, "r²SCAN+rVV10": -1.74, "optB88-vdW": -1.91, "RPBE": -0.53}, "in_rev-vdW-DF2": {"copies_by_their_bonds": {"C to 1 Al (×3)": 1, "C to 1 Al (×2)": 1}, "bonds_to_the_slab_Å": {"C–Al": "2.05 to 2.54"}, "to_the_nearest_other_copy_Å": "3.23", "mean_bader_charge_e": -1.49, "work_function_eV": 3.51, "largest_move_of_a_slab_atom_Å": 0.25, "structure_Å": "C 4.40 7.18 2.23; C 3.91 5.81 2.50; C 4.96 4.86 3.01; C 2.56 5.45 2.47; C 1.46 6.41 2.20; C 2.09 4.14 3.05; C -0.70 10.85 2.22; C -1.13 9.54 2.71; C -0.09 8.88 3.58; C -2.41 9.02 2.58; C -3.60 9.87 2.23; C -2.76 7.67 3.16"}}, {"copies": 3, "per_nm²": 2.8, "each_further_copy_eV": {"rev-vdW-DF2": -1.15, "r²SCAN+rVV10": -1.11, "optB88-vdW": -1.32, "RPBE": 0.58, "range": "1.90 eV, 183% of their mean size (0.21 eV without RPBE)", "signs": "differ, but only by RPBE's"}, "mean_of_all_copies_eV": {"rev-vdW-DF2": -1.58, "r²SCAN+rVV10": -1.53, "optB88-vdW": -1.71, "RPBE": -0.16}, "in_rev-vdW-DF2": {"copies_by_their_bonds": {"C to 1 Al (×3)": 3}, "bonds_to_the_slab_Å": {"C–Al": "2.03 to 2.53"}, "to_the_nearest_other_copy_Å": "3.22", "mean_bader_charge_e": -1.46, "work_function_eV": 3.49, "largest_move_of_a_slab_atom_Å": 0.22, "structure_Å": "C 4.34 7.45 2.24; C 3.90 6.14 2.71; C 4.84 5.48 3.68; C 2.63 5.60 2.48; C 1.47 6.47 2.13; C 2.24 4.27 3.09; C 9.32 4.13 2.24; C 8.88 2.81 2.71; C 9.82 2.16 3.68; C 7.61 2.28 2.48; C 6.45 3.16 2.13; C 7.22 0.95 3.10; C -0.65 10.77 2.24; C -1.08 9.45 2.71; C -0.14 8.80 3.68; C -2.35 8.92 2.48; C -3.52 9.80 2.13; C -2.74 7.59 3.09"}}, {"copies": 4, "per_nm²": 3.7, "each_further_copy_eV": {"rev-vdW-DF2": 0.93, "r²SCAN+rVV10": 0.98, "optB88-vdW": 0.7, "RPBE": 2.53, "range": "1.83 eV, 142% of their mean size (0.28 eV without RPBE)", "signs": "agree"}, "mean_of_all_copies_eV": {"rev-vdW-DF2": -0.95, "r²SCAN+rVV10": -0.9, "optB88-vdW": -1.11, "RPBE": 0.51}, "in_rev-vdW-DF2": {"copies_by_their_bonds": {"C to 1 Al (×2)": 4}, "bonds_to_the_slab_Å": {"C–Al": "2.04 to 2.11"}, "to_the_nearest_other_copy_Å": "3.04 to 3.26", "mean_bader_charge_e": -1.26, "work_function_eV": 3.99, "largest_move_of_a_slab_atom_Å": 0.28, "structure_Å": "C 4.59 8.01 2.23; C 5.55 7.90 3.33; C 5.25 7.00 4.51; C 6.68 8.68 3.31; C 6.85 9.75 2.31; C 7.72 8.56 4.38; C 6.00 -0.03 2.15; C 6.83 0.12 3.37; C 6.47 -0.75 4.54; C 7.86 1.03 3.40; C 8.08 1.95 2.26; C 8.76 1.16 4.61; C 1.54 2.84 2.26; C 2.83 2.66 2.95; C 3.05 1.40 3.74; C 3.78 3.64 2.89; C 3.51 4.93 2.23; C 5.13 3.53 3.54; C -2.74 6.09 2.21; C -1.72 5.48 3.08; C -2.25 4.64 4.22; C -0.38 5.84 3.11; C 0.21 6.87 2.23; C 0.47 5.39 4.28"}}, {"copies": 5, "per_nm²": 4.7, "each_further_copy_eV": {"rev-vdW-DF2": 1.42, "r²SCAN+rVV10": 1.32, "optB88-vdW": 1.33, "RPBE": 4.2, "range": "2.88 eV, 139% of their mean size (0.10 eV without RPBE)", "signs": "agree"}, "mean_of_all_copies_eV": {"rev-vdW-DF2": -0.48, "r²SCAN+rVV10": -0.46, "optB88-vdW": -0.62, "RPBE": 1.25}, "in_rev-vdW-DF2": {"copies_by_their_bonds": {"C to 1 Al (×2)": 5}, "bonds_to_the_slab_Å": {"C–Al": "2.04 to 2.13"}, "to_the_nearest_other_copy_Å": "2.99 to 3.20", "mean_bader_charge_e": -1.21, "work_function_eV": 3.86, "largest_move_of_a_slab_atom_Å": 0.29, "structure_Å": "C 7.60 -1.34 2.11; C 7.67 -0.46 3.30; C 6.93 -0.82 4.56; C 8.46 0.64 3.29; C 9.24 0.97 2.08; C 8.61 1.48 4.53; C 4.74 0.46 2.25; C 4.70 1.36 3.42; C 3.87 0.98 4.61; C 5.47 2.49 3.43; C 6.33 2.80 2.26; C 5.52 3.36 4.66; C 2.01 2.42 2.26; C 1.94 3.41 3.36; C 1.14 3.09 4.60; C 2.67 4.57 3.34; C 3.60 4.88 2.24; C 2.62 5.49 4.53; C -0.90 4.23 2.32; C -1.10 5.27 3.33; C -2.00 4.99 4.51; C -0.35 6.43 3.32; C 0.69 6.66 2.31; C -0.46 7.38 4.49; C -3.72 6.10 2.16; C -4.07 7.20 3.02; C -5.06 6.99 4.13; C -3.34 8.39 3.01; C -2.19 8.57 2.16; C -3.60 9.38 4.11"}}], "denser_layers": "With 6 copies DFT's relaxations left no such layer: a copy rose out of contact with the slab (2 starts). Beyond 3 in the cell further copies are unbound against dmbd(g) in every method, so those rows are forced packings. A real layer may saturate well before that.", "whether_the_methods_agree_on_further_copies": {"margin_eV": 0.05, "on_each_member's_sign": {"agree": 4, "disagree": 1}, "on_each_pair's_order": {"agree": 10, "disagree": 0}}, "run_times": ["a search for a fragment's layers with the learned potential PET-MAD (196 atoms): 7,288 s on 16 vCPUs (AMD EPYC).", "anneals by molecular dynamics, and relaxations with a learned potential, and not DFT, 6 runs (100 to 180 atoms): 115 to 144 s each on one shared H100.", "relaxations with a learned potential, and not DFT, 6 runs (100 to 180 atoms): 2 to 6 s each on one shared H100.", "rev-vdW-DF2 relaxation of a slab in our DFT code, 22 runs (84 to 180 atoms): 28 to 1,042 s each on 16 vCPUs (AMD EPYC, Intel Xeon).", "rev-vdW-DF2 single point on a slab in our DFT code, with a search for lower electronic states, 7 runs (84 to 164 atoms): 17 to 1,024 s each on 16 vCPUs (AMD EPYC, Intel Xeon).", "r²SCAN+rVV10 single point on a slab in our DFT code, with a search for lower electronic states, 6 runs (84 to 164 atoms): 120 to 244 s each on 16 vCPUs (AMD EPYC, Intel Xeon).", "optB88-vdW single point on a slab in our DFT code, with a search for lower electronic states, 6 runs (84 to 164 atoms): 45 to 237 s each on 16 vCPUs (AMD EPYC, Intel Xeon).", "RPBE single point on a slab in our DFT code, with a search for lower electronic states, 6 runs (84 to 164 atoms): 26 to 54 s each on 16 vCPUs (AMD EPYC, Intel Xeon)."]}